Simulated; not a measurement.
{"film": "amorphous InGaZnO₄", "defect": "one added H", "method": "Plane-wave PAW DFT in VASP 6.6.1, with the potentials In_d, Ga_d_GW, Zn, O and H, at 450 eV, in a periodic amorphous cell of about 72 metal atoms, made self-consistent at the one k-point (¼, ¼, ¼). Each run begins with a rough one in PBEsol, which in a charged cell gives a BRMIX warning, as it starts from neutral atoms. Every run is a single point at a structure that r²SCAN relaxed in our DFT code, in a cell that a learned potential had quenched. A defect's structure is a minimum from a search about one site. It needn't be the lowest there, nor its charge the stable one. The cell has one defect for about 100 O, and a uniform background cancels any charge. Its O are matched to the perfect film's by the least movement, which also names any vacant site, and a distance from the defect is from the nearest of that site and its H. r²SCAN and LAK are meta-GGAs, and HSE06 is a screened hybrid. A shift is a core electron's binding energy, as XPS sees it, less its element's mean in the perfect cell. An initial-state shift has no hole, and is that of the depth of r²SCAN's 1s level, for the metals too. A shift with the hole comes from the cost in total energy of taking an electron from one atom's O 1s, In 3d, Ga 2p or Zn 2p shell and out of the cell, while the valence electrons relax, without spin, and the atoms and the other core electrons are held. That cost less the 1s level's depth is set against its mean over eight O, or two atoms of that metal, drawn at random from the perfect cell, and the difference is added to the initial-state shift. A defect's cell is aligned with the perfect one on the levels of the half of the atoms that lie furthest from the defect. The atoms described are any hydroxyl's O, the nearest metal to any H on metal and, where electrons are trapped, the nearby metal or pair of metals whose spheres gain most s electrons in r²SCAN. Beside an H, those must also match the metals that hold the electrons in our DFT code. If that leaves no O or no metal, the most changed one is added, which is that within 4 Å whose 1s level the defect moves most, up or down. In, Ga and Zn count as bonded to O within 2.65, 2.35 and 2.5 Å, and to H within 2.45, 2.2 and 2.25, and H to O within 1.3.", "film's_making": "The film is modelled by 8 cubic, periodic and stoichiometric cells of 168 atoms, with no surface and no hydrogen of their own. A learned potential cooled each from a melt, at 10 K/ps from 1,900 to 700 K, at no pressure. r²SCAN relaxed the cells to zero pressure, though a cube keeps a shear stress of about 1 GPa, and aged them: it put a vacancy (neutral, and +2) or a proton at each O, or a hydride beside each metal atom, relaxed, undid that and relaxed again, and kept any form that was over 0.04 eV lower with no O–O or metal–metal bond. A wider search can still find lower ones. A sputtered or ALD film isn't made so, and its structure may differ.", "known_errors": "An initial-state shift can have the wrong sign beside a defect: in our first 450 or so defects, r²SCAN's hole added 0.4 to 1.0 eV at a hydroxyl, and took 0.3 to 1.0 eV from a metal with trapped electrons, 0.2 ± 0.1 from a hydride's metal and 0.1 ± 0.2 from an O beside a vacancy. Beside a charged defect that was alone, with no free carriers, the shifts would be roughly 0.2 eV higher for each positive charge and lower for each negative one, which can be 100% of them, and that isn't added. The few drawn atoms leave the zero of the shifts with a hole unsure by about 0.04 eV, or 8% of a shift of 0.5 eV. In five defects' cells, a cutoff of 600 eV or four k-points moved r²SCAN's shifts by at most 0.01 eV, or 2% of their mean size. Between gases, such shifts were within about 5% of those of PySCF with all electrons, though each metal had only two or three gases. No larger cell was tried, and no second code has repeated a film.", "lab_check": "Against hydroxyls' measured O 1s shifts in eight crystalline hydroxides and oxyhydroxides, r²SCAN's were 14% (0.16 eV) off on average, mostly too small, which passes our bar of 25%. LAK's and HSE06's were 12% off. In amorphous InGaZnO₄, ZnGa₂O₄ and ZnAl₂O₄, seven separations of O 1s from a metal's line, less the same in that metal's own oxide, were 92% (0.23 eV) off in r²SCAN, which misses that bar, though the sources themselves scatter by 0.1 to 0.3 eV. The shifts of metal–metal bonds in GaSe and InSe had the right sign and were 33% too small, but are too few for a test. No shift at a vacancy or a hydride was checked.", "series": "XPS shifts: added H atoms in amorphous InGaZnO₄", "cell": {"name": "cell 1, site 157", "atoms_with_no_defect": "In24 Ga24 Zn24 O96", "side_Å": 12.93, "film's_density_g/cm³": 5.84}, "charge": "+1", "hydrogen_is": "a hydroxyl", "atoms_within_4_Å_of_the_defect_or_described_below,_by_their_numbers_in_this_cell,_xyz_in_Å": "H 168: 0.00 0.00 0.00; O 146: 0.80 0.55 -0.10; O 157: -1.74 -0.22 0.45; Zn 48: -0.01 2.06 -1.13; Zn 60: 1.29 1.48 1.64; Zn 64: -1.29 -1.85 1.34; Zn 49: 2.61 -0.34 -0.41; O 87: -1.26 0.99 -2.19; O 95: 0.19 -2.41 -1.34; Ga 47: -2.53 0.08 -1.23; Zn 62: -1.99 1.57 1.41; O 106: -0.99 2.87 0.34; O 145: 2.97 0.34 1.38; O 124: -0.24 1.79 2.83; O 82: -0.57 -3.62 0.98; O 148: -0.74 -1.62 3.36; O 123: -2.84 -1.53 -2.03; O 144: 3.15 0.41 -2.12; Zn 65: 0.24 -2.01 -3.32; O 85: 1.13 2.93 -2.31; O 136: 1.95 -2.22 2.63; Ga 38: -1.04 -3.72 -0.96; Zn 54: -0.96 0.32 3.85", "atoms": [{"line": "O 1s of atom 146", "is": "a hydroxyl's O", "neighbours_(and_how_many_O_each_metal_has)": "Zn at 2.00 Å (4 O), Zn at 2.03 Å (4 O), Zn at 2.04 Å (4 O); H at 0.978 Å", "from_the_defect_Å": 0.98, "in_the_perfect_film": "Zn at 1.89 Å (3 O), Zn at 1.98 Å (4 O), Zn at 2.00 Å (4 O), Zn at 2.00 Å (4 O)", "moved_from_there_Å": 0.08, "initial-state_shift_in_r²SCAN_eV": 0.24, "of_which_the_change_from_the_perfect_film_eV": 0.48, "shift_with_the_hole_eV": {"r²SCAN": 0.97, "LAK": 1.04, "HSE06": 0.94}}, {"line": "Zn 2p of atom 65", "is": "the most changed metal within 4 Å", "neighbours": "O at 1.95, 1.95, 1.98 and 2.02 Å; nearest metal In at 2.97 Å", "from_the_defect_Å": 3.88, "in_the_perfect_film": "O at 1.91, 1.92, 1.96 and 2.14 Å; nearest metal In at 3.03 Å", "moved_from_there_Å": 0.1, "initial-state_shift_in_r²SCAN_eV": 0.23, "of_which_the_change_from_the_perfect_film_eV": -0.26, "shift_with_the_hole_eV": {"r²SCAN": 0.21, "LAK": 0.18, "HSE06": 0.2}}], "other_atoms_within_4_Å": {"columns": "the atom (and its neighbours), its distance from the defect in Å, its initial-state shift in r²SCAN, and the change in that from the perfect film, in eV", "rows": ["O 157 (GaZn2) 1.81 0.24 0.27", "Zn 48 (4 O) 2.35 -0.49 -0.10", "Zn 60 (4 O) 2.56 -0.02 -0.03", "Zn 64 (4 O, was 3 O) 2.62 1.06 0.24", "Zn 49 (4 O) 2.67 -0.42 -0.06", "O 87 (Ga2Zn) 2.71 0.21 -0.16", "O 95 (InGaZn, was InGaZn2) 2.77 -0.04 -0.94", "Ga 47 (4 O) 2.81 -0.07 0.07", "Zn 62 (5 O) 2.90 -0.09 0.05", "O 106 (GaZn2) 3.05 -0.44 -0.03", "O 145 (In2Zn2) 3.29 -0.54 -0.16", "O 124 (InZn3) 3.35 0.28 0.07", "O 82 (InGaZn2, was InGaZn) 3.79 0.56 0.75", "O 148 (Ga2Zn2, was Ga2Zn) 3.80 0.93 0.72", "O 123 (InGaZn) 3.81 -0.26 0.02", "O 144 (GaZn2) 3.82 -0.67 -0.09", "O 85 (InZn2) 3.90 -0.64 -0.12", "O 136 (InGaZn) 3.96 -0.64 0.09", "Ga 38 (4 O) 3.98 0.09 0.04", "Zn 54 (4 O) 3.98 0.45 0.19"]}, "initial-state_shifts_in_r²SCAN_of_the_cell's_95_O_other_than_a_hydroxyl's": {"mean_change_from_the_perfect_film_of_the_12_within_4_Å_eV": 0.04, "greatest_eV": {"here": 0.93, "at_the_same_sites_in_the_perfect_film": 0.9}, "number_over_+0.8_eV": {"here": 4, "at_the_same_sites_in_the_perfect_film": 1}}, "rough_addition_to_the_shifts_beside_the_defect_if_it_were_alone,_with_no_background_or_free_carriers,_as_a_point_charge_in_the_film's_calculated_static_permittivity_eV": 0.2, "mean_seconds_for_one_hole_on_16_vCPUs,_with_the_last_two_starting_from_r²SCAN's_orbitals": {"the start in PBEsol": 254, "r²SCAN": 406, "LAK": 525, "HSE06": 2582}, "run_times": ["r²SCAN ground state, with core levels and field gradients, in VASP, 2 runs (168 to 169 atoms): 504 to 577 s each on 16 vCPUs (AMD EPYC, Intel Xeon).", "single points with a core hole in r²SCAN, then LAK, then HSE06, in VASP, 2 runs (169 atoms): 3,388 to 4,151 s each on 16 vCPUs (AMD EPYC, Intel Xeon).", "LAK ground state, with core levels and field gradients, in VASP (169 atoms): 1,077 s on 16 vCPUs (AMD EPYC).", "HSE06 ground state, with core levels and field gradients, in VASP (169 atoms): 2,258 s on 16 vCPUs (Intel Xeon)."]}